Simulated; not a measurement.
{"formula": "YPt4Al3", "space_group": "R-3m", "property": "orbital make-up of the electronic states", "method": {"name": "r²SCAN, with Löwdin's projections of the states", "program": "our DFT code", "known_error": "In our tests on 61 crystals, our DFT code and VASP agreed within 0.05 eV on a centre and 1 point on a share nine times in ten, but another choice of orbitals often changes a share by 10 to 60% of itself, and typically moves a centre by 0.1 eV, or by 0.3 for an early metal's d and 0.7 for a metal's p."}, "notes": ["Our DFT code projects the states on free atoms' orbitals, made orthogonal by Löwdin's method, and our own script averages over energy, so counts and shares are approximate.", "A shell's centre is the mean energy of the middle 80% of its filled states, over all its element's atoms, and its marks are the means around their 10% and 90% points. Its count includes its share of the bonds, so a formally empty shell has one too.", "Energies are from the Fermi level, and states are counted down to −12 eV, or −17 for Y 4d and Al 3p. A shell may have gaps between its marks, so its centre is a mean and needn't be a level. Weight in a distant band can pull a mark far out, and the centre too.", "Densities of states are of both spins, and are converged to about 5%, except beside narrow peaks and in dips. Those at the Fermi level are averaged over about 0.1 eV, so beside a steep edge they take in its tail.", "The rest of the states lies in shells that aren't named, such as most elements' outer s, or in no orbital, as between the atoms. Most metals' empty p shells aren't projected on, so their neighbours' counts and shares take in part of that weight.", "The d shell of Y is wide enough to take in part of the neighbours' states, so its weight in the filled states and at the Fermi level can be too high.", "These states are calculated without spin–orbit coupling, which would split Pt 5d."], "values": {"filled_shells": {"Y 4d": {"electrons_per_atom": 1.9, "centre_eV": -2.39, "lower_mark_eV": -5.8, "upper_mark_eV": -0.4}, "Pt 5d": {"electrons_per_atom": 9.0, "centre_eV": -4.0, "lower_mark_eV": -6.2, "upper_mark_eV": -2.2}, "Al 3p": {"electrons_per_atom": 2.2, "centre_eV": -4.47, "lower_mark_eV": -8.4, "upper_mark_eV": -0.8}}, "states_at_the_fermi_level_per_eV_per_atom": 0.22, "mean_states_per_eV_per_atom_in_ranges_from_the_fermi_level": {"−1.5 to 0 eV": 0.39, "−0.3 to 0 eV": 0.25, "0 to 0.3 eV": 0.2, "0 to 1.5 eV": 0.33}, "shares_at_the_fermi_level_percent": {"Al 3p": 33, "Pt 5d": 25, "Y 4d": 21, "the rest": 22}, "states_at_the_fermi_level_per_eV_per_atom_of_its_element": {"Y 4d": 0.36, "Pt 5d": 0.11, "Al 3p": 0.19}}, "structure": {"cell": {"a": 4.252, "c": 25.719}, "sites": [["Y", "3a", 0, 0, 0], ["Pt", "6c", 0, 0, 0.1355], ["Pt", "6c", 0, 0, 0.4034], ["Al", "3b", 0, 0, 0.5], ["Al", "6c", 0, 0, 0.2427]], "relaxed_in": "r²SCAN", "starting_structure": "a calculated one from the Alexandria database"}, "ground_state": {"method": "r²SCAN", "program": "our DFT code", "energy_above_hull_meV_per_atom": 43, "magnetic_order": "none"}, "notes_on_the_results": {"notes": ["Within 1.5 eV of the Fermi level the density of states, per eV and atom and averaged over about 0.1 eV, is highest (0.57) at −0.95 eV. Within 1.5 eV of the Fermi level it is lowest (0.17) at +0.40 eV."]}, "run_times": {"this_property": ["Our DFT code, r²SCAN single point with density of states (8 atoms, 10×10×10 k-mesh, 18×18×18 k-mesh for the density of states): 20 s on 16 vCPUs (AMD EPYC)."]}}